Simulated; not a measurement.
{"formula": "BaGaH5", "space_group": "P2_1", "property": "Raman spectrum", "method": {"name": "harmonic modes at Γ, from force constants, Born charges and Raman tensors by perturbation theory in r²SCAN, with Placzek's formula for a powder's areas at 532 nm and 300 K, off resonance", "program": "The DFT code, with our own scripts for the modes, their symmetries and their areas", "known_error": "In our tests on 40 insulators, half of 110 measured Raman lines were met within 1.4%, and nine in ten within 7%; the line of largest area was the one that is measured strongest in 8 of 10 crystals (whose spectra we took from memory), and no efficiency was set against a measured one."}, "notes": ["Strongest means of largest area. Widths aren't calculated, and a narrow line may stand taller.", "Only a few kinds of bond are examined in naming a mode's motion, so it may also stretch others.", "Stability away from Γ wasn't calculated.", "The remaining notes are on the crystal's structure and ground state.", "The gap in r²SCAN is typically 20 to 30% too narrow, by our tests."], "caution": "Some of these results are doubtful; see the notes after them.", "values": {"lines_allowed_by_symmetry": 39, "strongest_line_cm-1": 1871, "strongest_line_percent_of_area": 25, "strongest_line_efficiency_1e-9_per_cm_per_sr": 430, "total_efficiency_1e-9_per_cm_per_sr": 1800, "lines": [{"frequency_cm-1": 13, "symmetry": "A", "area_percent_of_strongest": null, "kinetic_energy_and_motion": "Ga 44%, Ba 38%, H 18%"}, {"frequency_cm-1": 58, "symmetry": "B", "area_percent_of_strongest": "<1", "kinetic_energy_and_motion": "Ga 51%, Ba 47%"}, {"frequency_cm-1": 90, "symmetry": "A", "area_percent_of_strongest": "<1", "kinetic_energy_and_motion": "Ba 76%, Ga 22%"}, {"frequency_cm-1": 97, "symmetry": "B", "area_percent_of_strongest": 4, "kinetic_energy_and_motion": "Ga 59%, Ba 33%; shifts GaH₄ groups"}, {"frequency_cm-1": 97, "symmetry": "A", "area_percent_of_strongest": 3, "kinetic_energy_and_motion": "Ga 68%, Ba 29%; shifts GaH₄ groups"}, {"frequency_cm-1": 101, "symmetry": "B", "area_percent_of_strongest": 2, "kinetic_energy_and_motion": "Ga 50%, Ba 47%"}, {"frequency_cm-1": 109, "symmetry": "A", "area_percent_of_strongest": "<1", "kinetic_energy_and_motion": "Ba 62%, Ga 28%"}, {"frequency_cm-1": 114, "symmetry": "B", "area_percent_of_strongest": "<1", "kinetic_energy_and_motion": "Ga 56%, Ba 40%; shifts GaH₄ groups"}, {"frequency_cm-1": 116, "symmetry": "A", "area_percent_of_strongest": "<1", "kinetic_energy_and_motion": "Ga 68%, Ba 29%; shifts GaH₄ groups"}, {"frequency_cm-1": 157, "symmetry": "B", "area_percent_of_strongest": 2, "kinetic_energy_and_motion": "H 96%; turns GaH₄ groups"}, {"frequency_cm-1": 199, "symmetry": "A", "area_percent_of_strongest": "<1", "kinetic_energy_and_motion": "H 77%, Ga 23%; turns GaH₄ groups"}, {"frequency_cm-1": 362, "symmetry": "A", "area_percent_of_strongest": 2, "kinetic_energy_and_motion": "H 99%; turns GaH₄ groups"}, {"frequency_cm-1": 374, "symmetry": "B", "area_percent_of_strongest": "<1", "kinetic_energy_and_motion": "H 99%; turns GaH₄ groups"}, {"frequency_cm-1": 428, "symmetry": "A", "area_percent_of_strongest": 2, "kinetic_energy_and_motion": "H 100%; turns GaH₄ groups"}, {"frequency_cm-1": 510, "symmetry": "B", "area_percent_of_strongest": "<1", "kinetic_energy_and_motion": "H 100%; turns GaH₄ groups"}, {"frequency_cm-1": 574, "symmetry": "B", "area_percent_of_strongest": 1, "kinetic_energy_and_motion": "H 99%"}, {"frequency_cm-1": 591, "symmetry": "A", "area_percent_of_strongest": 2, "kinetic_energy_and_motion": "H 99%"}, {"frequency_cm-1": 622, "symmetry": "B", "area_percent_of_strongest": "<1", "kinetic_energy_and_motion": "H 96%; bends GaH₄ groups"}, {"frequency_cm-1": 652, "symmetry": "B", "area_percent_of_strongest": "<1", "kinetic_energy_and_motion": "H 96%; bends GaH₄ groups"}, {"frequency_cm-1": 678, "symmetry": "B", "area_percent_of_strongest": 18, "kinetic_energy_and_motion": "H 100%"}, {"frequency_cm-1": 688, "symmetry": "A", "area_percent_of_strongest": 19, "kinetic_energy_and_motion": "H 100%"}, {"frequency_cm-1": 693, "symmetry": "A", "area_percent_of_strongest": 12, "kinetic_energy_and_motion": "H 100%"}, {"frequency_cm-1": 722, "symmetry": "A", "area_percent_of_strongest": 3, "kinetic_energy_and_motion": "H 98%; bends GaH₄ groups"}, {"frequency_cm-1": 730, "symmetry": "A", "area_percent_of_strongest": "<1", "kinetic_energy_and_motion": "H 98%; bends GaH₄ groups"}, {"frequency_cm-1": 737, "symmetry": "B", "area_percent_of_strongest": 1, "kinetic_energy_and_motion": "H 99%; bends GaH₄ groups"}, {"frequency_cm-1": 741, "symmetry": "A", "area_percent_of_strongest": "<1", "kinetic_energy_and_motion": "H 98%; bends GaH₄ groups"}, {"frequency_cm-1": 809, "symmetry": "B", "area_percent_of_strongest": 7, "kinetic_energy_and_motion": "H 99%; bends GaH₄ groups"}, {"frequency_cm-1": 825, "symmetry": "A", "area_percent_of_strongest": 6, "kinetic_energy_and_motion": "H 99%; bends GaH₄ groups"}, {"frequency_cm-1": 854, "symmetry": "A", "area_percent_of_strongest": 9, "kinetic_energy_and_motion": "H 99%; bends GaH₄ groups"}, {"frequency_cm-1": 855, "symmetry": "B", "area_percent_of_strongest": 8, "kinetic_energy_and_motion": "H 99%"}, {"frequency_cm-1": 866, "symmetry": "B", "area_percent_of_strongest": 15, "kinetic_energy_and_motion": "H 100%; bends GaH₄ groups"}, {"frequency_cm-1": 1786, "symmetry": "A", "area_percent_of_strongest": 34, "kinetic_energy_and_motion": "H 99%; stretches Ga–H antisymmetrically"}, {"frequency_cm-1": 1786, "symmetry": "B", "area_percent_of_strongest": 9, "kinetic_energy_and_motion": "H 99%; stretches Ga–H antisymmetrically"}, {"frequency_cm-1": 1809, "symmetry": "B", "area_percent_of_strongest": 7, "kinetic_energy_and_motion": "H 99%; stretches Ga–H antisymmetrically"}, {"frequency_cm-1": 1812, "symmetry": "A", "area_percent_of_strongest": 21, "kinetic_energy_and_motion": "H 99%; stretches Ga–H antisymmetrically"}, {"frequency_cm-1": 1859, "symmetry": "B", "area_percent_of_strongest": 20, "kinetic_energy_and_motion": "H 99%; stretches Ga–H"}, {"frequency_cm-1": 1871, "symmetry": "A", "area_percent_of_strongest": 100, "kinetic_energy_and_motion": "H 99%; stretches Ga–H"}, {"frequency_cm-1": 1951, "symmetry": "A", "area_percent_of_strongest": 93, "kinetic_energy_and_motion": "H 99%; stretches Ga–H"}, {"frequency_cm-1": 1978, "symmetry": "B", "area_percent_of_strongest": 2, "kinetic_energy_and_motion": "H 99%; stretches Ga–H"}], "optical_modes_by_where_symmetry_allows_them": {"Raman and infrared": "20A + 19B"}, "mean_electronic_permittivity": 3.71}, "structure": {"cell": {"a": 4.991, "b": 4.564, "c": 8.623, "beta": 90.03}, "sites": [["Ba", "2a", 0.2491, 0, 0.3375], ["Ga", "2a", 0.2514, 0.0892, 0.8586], ["H", "2a", -0.0037, 0.9839, 0.7627], ["H", "2a", 0.2477, 0.9724, 0.0283], ["H", "2a", 0.2507, 0.4965, 0.5162], ["H", "2a", 0.2513, 0.4359, 0.8415], ["H", "2a", 0.4894, 0.4842, 0.2333]], "relaxed_in": "r²SCAN", "starting_structure": "a calculated one from the Materials Project"}, "ground_state": {"method": "r²SCAN", "program": "dft", "energy_above_hull_meV_per_atom": 0, "magnetic_order": "none"}, "notes_on_the_results": {"notes": ["Its lines under 50 cm⁻¹ aren't counted among the strongest, in the shares or in the efficiencies. They lie close to the laser's own line, and their areas go nearly as the inverse square of an unsure frequency. As calculated, and in percent of the strongest line above 50 cm⁻¹, the area is 22 at 13 cm⁻¹.", "The line at 1951 cm⁻¹ is 93% as strong as the strongest, so a small error could make them change places.", "In the vibration at 1871 cm⁻¹, with the largest move of an atom taken as 0.1 Å, the first-order changes of length include −0.02 to +0.10 Å for Ga–H (1.56 to 1.59 Å long, and changing most at 1.59) and −0.08 to +0.01 Å for Ba–H (2.67 to 2.95 Å long, and changing most at 2.67).", "For the three strongest lines above 50 cm⁻¹, the sites with at least 15% of the kinetic energy are: H5 (46%) and H1 (42%) in the A line at 1871 cm⁻¹; H2 (98%) in the A line at 1951 cm⁻¹; H4 (87%) in the A line at 1786 cm⁻¹. An element's sites are numbered in the structure's order.", "The lowest frequency is too near zero to tell whether the crystal would distort, since for such a vibration a real one under 20 cm⁻¹ can't be told from an imaginary one.", "Polar modes are given at their transverse frequencies, with only the Raman area that is scattered within about 15 cm⁻¹ of those. Their longitudinal and oblique waves scatter at other frequencies, up to 2013 cm⁻¹, and are left out of the lines, the total and the shares.", "The remaining notes are on the crystal's structure and ground state.", "The crystal's structure is within 0.1 Å of space group Pmn2_1."]}, "run_times": {"this_property": ["r²SCAN DFPT Γ-point phonons, permittivity and Born charges with their ground state (14 atoms, 48 k-points, further k-points of its own for the field's response): 29 s on 16 vCPUs (AMD EPYC).", "r²SCAN DFPT Raman tensors and χ⁽²⁾ with their ground state (14 atoms, 32 k-points, 144-point k-mesh for the density and further k-points of its own for the field's response): 43 s on 16 vCPUs (AMD EPYC).", "Together these used 19 vCPU-minutes."]}}